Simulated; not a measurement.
{"formula": "KBaB5O9", "space_group": "P2_1/c", "property": "relaxed structure and ground state", "method": {"name": "rev-vdW-DF2", "program": "VASP 6.6.1", "in_general": "The crystal is relaxed with density functional theory in VASP, a plane-wave PAW code, using rev-vdW-DF2, a nonlocal van der Waals functional, with spin. DFT starts from a learned potential's guess (PET-MAD or PET-OMat) where that lies near the starting structure, and from the starting structure too where the guess goes far. A few collinear magnetic orders are tried wherever a moment survives, and the relaxation keeps the starting symmetry unless such an order lowers it. All this is at 0 K, for perfectly ordered crystals, without zero-point energy, spin–orbit coupling or a Hubbard U. VASP gives the energies, forces and stresses, and our own optimiser moves the atoms and the cell, with the stress corrected for the finite cutoff."}, "values": {"volume_Å3_per_atom": 12.36, "density_g_per_cm3": 3.15, "formation_energy_eV_per_atom": -2.672, "band_gap_eV": 4.98, "least_direct_gap_eV": 4.99, "magnetic_order": "none"}, "structure": {"cell": {"a": 6.703, "b": 14.497, "c": 8.412, "beta": 104.67}, "sites": [["K", "4e", 0.0352, 0.0863, 0.3452], ["Ba", "4e", 0.4051, 0.7273, 0.4378], ["B", "4e", 0.0489, 0.1508, 0.8686], ["B", "4e", 0.0874, 0.2448, 0.6266], ["B", "4e", 0.2941, 0.5591, 0.7235], ["B", "4e", 0.3343, 0.1146, 0.7342], ["B", "4e", 0.4191, 0.5491, 0.1714], ["O", "4e", 0.0107, 0.1819, 0.0265], ["O", "4e", 0.0139, 0.7286, 0.7526], ["O", "4e", 0.0872, 0.5707, 0.6889], ["O", "4e", 0.2492, 0.1902, 0.6097], ["O", "4e", 0.2639, 0.1277, 0.8818], ["O", "4e", 0.2823, 0.0252, 0.6534], ["O", "4e", 0.3577, 0.6368, 0.1411], ["O", "4e", 0.3687, 0.0289, 0.2691], ["O", "4e", 0.4334, 0.6298, 0.7209]], "relaxed_in": "rev-vdW-DF2", "starting_structure": "a measured one from the Crystallography Open Database", "before_relaxation": {"space_group": "P2_1/c", "cell": {"a": 6.668, "b": 14.511, "c": 8.419, "beta": 105.09}, "sites": [["K", "4e", 0.0321, 0.0855, 0.3367], ["Ba", "4e", 0.4094, 0.7298, 0.4426], ["B", "4e", 0.044, 0.1542, 0.8642], ["B", "4e", 0.084, 0.2439, 0.6209], ["B", "4e", 0.295, 0.5611, 0.7278], ["B", "4e", 0.335, 0.1143, 0.7321], ["B", "4e", 0.42, 0.5474, 0.1748], ["O", "4e", 0.0111, 0.1848, 0.0195], ["O", "4e", 0.0153, 0.7304, 0.7581], ["O", "4e", 0.0897, 0.5746, 0.6933], ["O", "4e", 0.2464, 0.1877, 0.6057], ["O", "4e", 0.2609, 0.1304, 0.878], ["O", "4e", 0.2828, 0.0259, 0.6571], ["O", "4e", 0.362, 0.6354, 0.1487], ["O", "4e", 0.3672, 0.0254, 0.271], ["O", "4e", 0.4356, 0.6317, 0.7207]]}}, "measured": ["Measured at an unlisted temperature: a = 6.668 Å, b = 14.511 Å, c = 8.419 Å and β = 105.09° (Mutailipu et al., Inorganic Chemistry, 2016; COD 4348978). The relaxed volume is 0.5% larger. In the measured cell, the relaxed fractional coordinates put every atom within 0.08 Å of its measured place."], "notes_on_the_results": {"notes": ["Relaxed KBaB₅O₉: space group P2_1/c, 64 atoms in the primitive cell, 12.36 Å³ per atom, 3.15 g/cm³", "Neighbours: K has 8 O at 2.61 to 2.99 Å. Ba has 8 O at 2.68 to 2.95 Å [distorted BaO₈ hexagonal bipyramid]. B1 and B4 have 4 O at 1.45 to 1.52 Å. B2, B3 and B5 have 3 O at 1.34 to 1.41 Å. O1, O2 and O4 have 2 B at 1.37 to 1.52 Å (121 to 131° apart), 1 Ba at 2.73 to 2.95 Å and 1 K at 2.77 to 2.99 Å. O3 and O8 have 2 B at 1.35 to 1.48 Å (123 to 133° apart) and 1 K at 2.61 to 2.70 Å. O5 has 2 B at 1.45 and 1.46 Å (120° apart) and 1 Ba at 2.76 Å. O6 has 2 B at 1.40 and 1.46 Å (124° apart) and 2 K at 2.67 and 2.84 Å. O7 has 1 B at 1.34 Å, 2 Ba at 2.68 and 2.77 Å and 1 K at 2.76 Å. O9 has 2 B at 1.39 and 1.52 Å (123° apart) and 2 Ba at 2.73 and 2.80 Å. The shortest K–B distance is 3.06 Å, Ba–B 3.23 Å, K–K 3.73 Å and K–Ba 3.87 Å.", "Formation energy: −2.672 eV per atom, from bcc K (space group Im-3m), bcc Ba (space group Im-3m), α-rhombohedral B (space group R-3m) and O₂ molecules.", "Magnetism: no moments survive from a start with parallel spins.", "Band gap (rev-vdW-DF2): 4.98 eV, indirect, from a point near k = (0.22, 0, 0.13) to Γ. At their nearest, the two edges' k-points lie 0.26 Å⁻¹ apart. The least direct gap is 4.99 eV, at Γ. Here k is in the reciprocal axes of the conventional cell."]}, "run_times": {"this_calculation": ["The learned potential PET-MAD, first guess at the structure, which DFT may not use (64 atoms): 30 s on 4 vCPUs (AMD EPYC).", "VASP, rev-vdW-DF2 single point, 2 runs (64 atoms): 7.1 min (8 k-points, spin-polarised, light settings) and 8.7 min (24 k-points) on 32 vCPUs (Intel Xeon).", "The learned potential PET-OMat, finite-difference Hessian to precondition DFT's relaxation (64 atoms): 30 s on 4 vCPUs (AMD EPYC).", "VASP, rev-vdW-DF2 relaxation (64 atoms, 8 k-points, 4 steps): 15 min on 32 vCPUs (Intel Xeon).", "VASP, rev-vdW-DF2 single point with band energies (64 atoms, 12 k-points, bands at 62 k-points): 26 min on 32 vCPUs (Intel Xeon).", "Together these used 30 vCPU-hours."]}}